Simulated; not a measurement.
{"formula": "LaCeMo2O8", "space_group": "I-4", "property": "effective masses", "method": {"name": "r²SCAN+U without spin–orbit coupling or phonons, as the bare bands' conductivity masses, averaged over each edge's carriers at 300 K", "program": "The DFT code and BoltzTraP2 26.3.1"}, "notes": ["A carrier's mass is the harmonic mean over directions.", "The distance to the next band is the least at one k-point, among the states within 0.1 eV of the edge.", "A density-of-states mass is that of one band with both spins which would hold as many carriers.", "The moments are held in their order, which a real crystal may have lost at 300 K. Another order, even of nearly the same energy, can halve or double a heavy mass.", "Values are capped at 50 mₑ. A heavier mass is only rough, and the interpolation's noise can make it far too light.", "These masses can depend strongly on the U, and with the same U two codes differed by a quarter in one of our tests. Real carriers in such a crystal may hop as small polarons, which are left out.", "Coordinates of k are in the reciprocal axes of the conventional cell.", "The remaining notes are on the crystal's structure and ground state.", "The gap in r²SCAN+U may be too narrow, but a U on Mo or W can also open a gap in a crystal that is really a metal.", "r²SCAN+U can choose the wrong magnetic order, or give one to a crystal that really has none."], "caution": "Some of these results are doubtful; see the notes after them.", "structure": {"cell": {"a": 5.392, "c": 11.606}, "sites": [["La", "2a", 0, 0, 0], ["Ce", "2c", 0, 0.5, 0.25], ["Mo", "2b", 0, 0, 0.5], ["Mo", "2d", 0, 0.5, 0.75], ["O", "8g", 0.1555, 0.2527, 0.4205], ["O", "8g", 0.1598, 0.7513, 0.8285]], "relaxed_in": "r²SCAN+U (U = 1 eV on Ce and 2.7 eV on Mo)", "starting_structure": "a calculated one from the Alexandria database"}, "values": {"electron_mass_mₑ": 3.3, "electron_masses_by_direction_mₑ": {"in the ab plane": 2.9, "along c": 4.6}, "electron_density_of_states_mass_mₑ": 2.6, "effective_density_of_conduction_states_at_300_K_per_cm3": 1e+20, "conduction_bottom_at": "zone-boundary point k = (0, 0, 1)", "distance_to_the_next_conduction_band_of_its_spin_eV": 0.01, "distance_to_the_conduction_bottom_of_the_other_spin_eV": 0.48, "hole_mass_mₑ": 31, "hole_masses_by_direction_mₑ": {"in the ab plane": 23, "along c": "over 50"}, "hole_density_of_states_mass_mₑ": 12, "effective_density_of_valence_states_at_300_K_per_cm3": 1e+21, "valence_top_at": "Γ", "distance_to_the_next_valence_band_of_its_spin_eV": 0.41, "distance_to_the_valence_top_of_the_other_spin_eV": 2.94}, "ground_state": {"method": "r²SCAN+U", "program": "dft", "energy_above_hull_meV_per_atom": 45, "magnetic_order": "ferromagnetic"}, "notes_on_the_results": {"notes": ["Holes, whose edge lies at Γ: 22.9 mₑ in the ab plane and 92 along c, with a harmonic mean of 30.5. Their density-of-states mass, that of one band with both spins which would hold as many carriers as all their valleys do, is 11.8 mₑ. At the edge's own wavevector, the next band of its spin lies 0.41 eV lower. Among the states within 0.1 eV of the edge, that vertical distance is no smaller. The other spin's edge lies about 2.94 eV lower.", "The gap of these bands, 0.75 eV, is well under HSE06's, 1.64, but HSE06 can overstate the gaps of such compounds, so either may be the nearer.", "The conduction band may be cerium's 4f, which r²SCAN misplaces."], "on_the_method": {"known_error": "We have no test on magnets or on bands as narrow as its electrons' and holes', whose masses depend strongly on the functional and the U, and whose real carriers often hop as small polarons."}}, "run_times": {"this_property": ["r²SCAN+U single point with band energies, 5 runs (12 atoms, 256 k-points, spin-polarised): from 20 s (bands at 67 k-points) to 70 s (bands at 192 k-points) on 16 vCPUs, summing to 3.3 min.", "BoltzTraP2, band interpolation and Boltzmann transport (12 atoms, 5 bands, 223 irreducible k-points): 4 s on 4 vCPUs (Intel Xeon).", "Together these used 54 vCPU-minutes."]}}